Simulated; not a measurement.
{"formula": "CaV2O6", "space_group": "C2/m", "property": "point defect", "of": {"defect": "Li on Ca's site"}, "method": {"name": "HSE06 supercell at one k-point, with the atoms held where r²SCAN left them after a search in PBEsol, and corrected for its size", "program": "VASP 6.6.1, with our DFT code for the band gap and the permittivities, and pydefect 0.10.1 for the correction", "known_error": "Only two deep acceptors' levels were checked, which were 0.06 and 0.13 eV deeper than measured; it binds localised holes less deeply than our study in r²SCAN, by up to 2 eV in the widest gaps."}, "notes": ["Charges from +1 to −1 were calculated, in a supercell of 54 atoms whose images lie 9.5 Å apart. There, at one mean-value k-point, away from Γ, VASP relaxed nine defect structures with PBEsol, and then, with r²SCAN, the best at each charge that the defect held. A relaxation stops, often at its first step in the second functional, once it is predicted to gain under 4 meV more in the first or 8 meV in the second, and that gain is counted. One that runs out of steps may have up to 50 meV left. The size correction (after Kumagai and Oba) uses a static permittivity of 7.4 to 17.5 by axis.", "Only the nearest neighbours are listed, so longer bonds may be left out.", "In such a compound of V, HSE06's gap may be too wide as well as too narrow, and the levels' depths err with it.", "The remaining notes are on the crystal's structure and ground state.", "In our tests on thirteen oxides of pentavalent V, the gap in r²SCAN was from 13% narrower than the measured one to 30% wider, and more often wider."], "caution": "Some of these results are doubtful; see the notes after them.", "structure": {"cell": {"a": 10.114, "b": 3.636, "c": 7.131, "beta": 103.5}, "sites": [["Ca", "2a", 0, 0, 0], ["V", "4i", 0.2362, 0, 0.6712], ["O", "4i", 0.0902, 0, 0.7284], ["O", "4i", 0.246, 0, 0.3964], ["O", "4i", 0.3601, 0, 0.874]], "relaxed_in": "r²SCAN", "starting_structure": "a calculated one from the Materials Project"}, "values": {"host_band_gap_eV": 4.51, "stable_charges": [0, -1], "further_charges_may_be_stable": true, "transition_levels": [{"charges": "0/-1", "above_valence_band_eV": 0.75, "below_conduction_band_eV": 3.75}]}, "ground_state": {"method": "r²SCAN", "program": "our DFT code", "energy_above_hull_meV_per_atom": 0, "magnetic_order": "none"}, "notes_on_the_results": {"notes": ["VASP then ran HSE06 on two of the defect's structures and on the perfect cell, with the atoms held. Those are the states that were stable in r²SCAN or might become so, and the hybrid hasn't tested any other charge. The valence-band top is the perfect cell's highest level, moved by r²SCAN's step from its k-point to the true top, and the gap of 4.5 eV is HSE06's by our DFT code.", "As the Fermi level rises through the gap, the defect's charge goes from 0 to −1. (0/−1) lies 0.75 eV above the valence-band top and 3.75 eV below the conduction-band bottom. No positive state was found to be stable in the gap (but no starting structure put a second hole into the first one's distortion).", "Counting from the valence-band top, the study from r²SCAN's energies, in the same gap, has (0/−1) at 1.06 eV. That study's energy at a charge of 0 isn't plain r²SCAN's, whose self-interaction tends to spread a carrier. The trapped hole's energy is taken from its orbital, as calculated in the same structure without that carrier.", "At a charge of −1, it has 6 O at 2.19 to 2.35 Å, where Ca had 6 O at 2.34 Å. At a charge of 0, with one unpaired electron and 91% of the atoms' spin on two O and one V, it has 6 O at 2.10 to 2.47 Å, where Ca had 6 O at 2.34 Å.", "At a charge of 0, HSE06 leaves a force of 1.2 eV/Å, net of any in the perfect cell, on an atom, so that state might gain up to some tenths of an eV by relaxing. With self-interaction taken out, the study in r²SCAN traps a hole 1.06 eV from the valence-band top, at a charge of 0. Methods can differ by half an eV or more on such a carrier, even on one structure.", "The remaining notes are on the crystal's structure and ground state.", "Only estimates put some other structures of this formula higher, so one may still be lower. They rest partly on stored DFT results in our DFT code's r²SCAN and our DFT code's r²SCAN+rVV10, shifted by a fit to the scale of our DFT code's r²SCAN, and partly on a structure that a learned potential relaxed, and DFT didn't."]}, "run_times": {"this_property": ["Our DFT code, r²SCAN single point (9 atoms, 100 k-points): 4 s on 4 vCPUs (AMD EPYC 9R45).", "Our DFT code, HSE06 single point with band energies (9 atoms, 50 k-points, bands at 4 k-points): 35 s on 16 vCPUs (AMD EPYC).", "Our DFT code, r²SCAN single point with band energies (9 atoms, 162 k-points, bands at 4 k-points): 9 s on 4 vCPUs (AMD EPYC).", "Our DFT code, r²SCAN DFPT Γ-point phonons, permittivity and Born charges with their ground state (9 atoms, 100 k-points, 100-point k-mesh for the density and further k-points of its own for the field's response): 62 s on 4 vCPUs (Intel Xeon Platinum 8488C).", "pydefect, finite-size charge corrections, 16 runs: 2 to 3 s each on 4 vCPUs (AMD EPYC), summing to 36 s.", "Its runs, timed or not, include those on the perfect crystal, and the semilocal search for the defect's structures."]}}